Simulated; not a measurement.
{"formula": "Fe4Al13", "space_group": "C2/m", "property": "formation and cohesive energy", "units": {"formation energy": "eV per atom", "cohesive energy": "eV per atom"}, "notes": ["These energies are for 0 K, without zero-point motion, and without spin–orbit coupling unless their method names it.", "The starting structure is a calculated one from the Materials Project, with 51 atoms in the primitive cell.", "Each ground state has the lowest of a few collinear magnetic orders, which needn't be the real crystal's.", "A method without structure_from relaxed the crystal itself. Its time sums all of its runs on this crystal, with any search of magnetic orders. A method with structure_from starts from that ground state, whose runs its time leaves out, and so does one with relaxed_again_from, which then relaxes the crystal by its own method. Runs on elements and free atoms, which many crystals share, are mostly left out too. Machines differ, so like runs' times can differ severalfold. K-points are counted before symmetry."], "calculated": {"the local density approximation": [{"method": "LDA", "program": "our DFT code", "notes": ["Its PAW files were made for PBE, and in tests two programs' LDA formation energies typically differed by 0.01 eV per atom, and by 0.02 in oxides."], "values": {"formation energy": -0.353}, "magnetic_order": "none", "vCPU_hours": 6.3, "longest_run": "Our DFT code, LDA single point (51 atoms, 64 k-points, spin-polarised, light settings): 1.9 min on 16 vCPUs (Intel Xeon)"}], "GGAs": [{"method": "AM05", "program": "VASP 6.6.1", "values": {"formation energy": -0.321}, "magnetic_order": "none", "notes_on_the_results": {"notes": ["Its formation energy is from hcp Fe (space group P6_3/mmc, antiferromagnetic in AM05, unlike the real metal; AM05 puts this form 46 meV per atom lower than bcc Fe) and fcc Al (space group Fm-3m)."]}}, {"method": "BLYP", "program": "our DFT code", "values": {"formation energy": -0.363}, "magnetic_order": "none", "vCPU_hours": 15, "longest_run": "Our DFT code, BLYP single point (51 atoms, 48 k-points, spin-polarised, light settings): 12 min on 16 vCPUs (Intel Xeon)"}, {"method": "PBE", "program": "our DFT code", "values": {"formation energy": -0.323}, "magnetic_order": "none", "vCPU_hours": 10, "longest_run": "Our DFT code, PBE single point (51 atoms, 48 k-points, spin-polarised, light settings): 5.6 min on 16 vCPUs (AMD EPYC)"}, {"method": "PBEsol", "program": "our DFT code", "values": {"formation energy": -0.331}, "magnetic_order": "none", "vCPU_hours": 6.3, "longest_run": "Our DFT code, PBEsol single point (51 atoms, 64 k-points, spin-polarised, light settings): 95 s on 16 vCPUs (AMD EPYC)", "notes_on_the_results": {"notes": ["Its formation energy is from hcp Fe (space group P6_3/mmc, antiferromagnetic in PBEsol, unlike the real metal; PBEsol puts this form 37 meV per atom lower than bcc Fe) and fcc Al (space group Fm-3m)."]}}, {"method": "revPBE", "program": "our DFT code", "values": {"formation energy": -0.306}, "magnetic_order": "none", "vCPU_hours": 11, "longest_run": "Our DFT code, revPBE single point (51 atoms, 48 k-points, spin-polarised, light settings): 5.5 min on 16 vCPUs (AMD EPYC)"}, {"method": "RPBE", "program": "our DFT code", "values": {"formation energy": -0.299}, "magnetic_order": "none", "vCPU_hours": 7.5, "longest_run": "Our DFT code, RPBE single point (51 atoms, 48 k-points, spin-polarised, light settings): 3.7 min on 16 vCPUs (AMD EPYC)"}], "GGAs with dispersion forces": [{"method": "BEEF-vdW", "program": "VASP 6.6.1", "values": {"formation energy": -0.297}, "magnetic_order": "none"}, {"method": "optB88-vdW", "program": "VASP 6.6.1", "values": {"formation energy": -0.351}, "magnetic_order": "none"}, {"method": "PBE+D3", "program": "our DFT code", "values": {"formation energy": -0.342}, "magnetic_order": "none", "vCPU_hours": 6.5, "longest_run": "Our DFT code, PBE+D3 single point (102 atoms, 30 k-points, spin-polarised, light settings): 3.5 min on 16 vCPUs (Intel Xeon)"}, {"method": "rev-vdW-DF2", "program": "VASP 6.6.1", "values": {"formation energy": -0.34}, "magnetic_order": "none"}, {"method": "revPBE+D3", "program": "our DFT code", "values": {"formation energy": -0.339}, "magnetic_order": "none", "vCPU_hours": 6.4, "longest_run": "Our DFT code, revPBE+D3 single point (102 atoms, 32 k-points, spin-polarised, light settings): 81 s on 16 vCPUs (AMD EPYC)"}, {"method": "rVV10", "program": "VASP 6.6.1", "values": {"formation energy": -0.315}, "magnetic_order": "none"}, {"method": "vdW-DF-cx", "program": "VASP 6.6.1", "values": {"formation energy": -0.328}, "magnetic_order": "none"}, {"method": "vdW-DF2", "program": "VASP 6.6.1", "values": {"formation energy": -0.343}, "magnetic_order": "none"}, {"method": "vdW-DF3-opt2", "program": "VASP 6.6.1", "values": {"formation energy": -0.343}, "magnetic_order": "none"}], "meta-GGAs": [{"method": "LAK", "program": "VASP 6.6.1", "values": {"formation energy": -0.095}, "magnetic_order": "antiferromagnetic"}, {"method": "MS2", "program": "VASP 6.6.1", "notes": ["In our tests on magnetic metals, MS2's runs in VASP on one structure settled in states up to 0.17 eV per atom apart."], "values": {"formation energy": -0.25}, "magnetic_order": "ferromagnetic, undecided"}, {"method": "revTPSS", "program": "VASP 6.6.1", "notes": ["In our tests this functional took one or more elements, which it isn't run on, to energies that seem too low by over 0.1 eV per atom. A compound could do the same."], "values": {"formation energy": -0.287}, "magnetic_order": "none"}, {"method": "r²SCAN", "program": "our DFT code", "values": {"formation energy": -0.221, "cohesive energy": 4.07}, "magnetic_order": "antiferromagnetic", "vCPU_hours": 66, "longest_run": "Our DFT code, r²SCAN single point (51 atoms, 64 k-points, spin-polarised, light settings): 40 min on 16 vCPUs (Intel Xeon)"}, {"method": "r²SCAN", "program": "VASP 6.6.1", "values": {"formation energy": -0.222, "cohesive energy": 4.07}, "magnetic_order": "ferromagnetic, undecided"}, {"method": "r²SCAN+D3", "program": "our DFT code", "values": {"formation energy": -0.23}, "magnetic_order": "antiferromagnetic", "vCPU_hours": 200, "longest_run": "Our DFT code, r²SCAN+D3 relaxation (51 atoms, 64 k-points, spin-polarised, 8 steps): 83 min on 32 vCPUs (Intel Xeon)"}, {"method": "r²SCAN+D4", "program": "our DFT code", "values": {"formation energy": -0.228}, "magnetic_order": "antiferromagnetic", "vCPU_hours": 208, "longest_run": "Our DFT code, r²SCAN+D4 relaxation (51 atoms, 64 k-points, spin-polarised, 11 steps): 2.2 h on 32 vCPUs (Intel Xeon)"}, {"method": "r²SCAN+rVV10", "program": "our DFT code", "values": {"formation energy": -0.215, "cohesive energy": 4.24}, "magnetic_order": "antiferromagnetic", "vCPU_hours": 185, "longest_run": "Our DFT code, r²SCAN+rVV10 single point (51 atoms, 64 k-points, spin-polarised, light settings): 33 min on 16 vCPUs (Intel Xeon)"}], "hybrid functionals": [{"method": "B3LYP", "program": "our DFT code", "values": {"formation energy": -0.216}, "magnetic_order": "ferrimagnetic, undecided", "vCPU_hours": 177, "longest_run": "Our DFT code, B3LYP relaxation (51 atoms, 9 k-points, spin-polarised, 8 steps): 2.4 h on 16 vCPUs (AMD EPYC)"}, {"method": "HSE06", "program": "our DFT code", "values": {"formation energy": -0.112}, "magnetic_order": "ferrimagnetic, undecided", "vCPU_hours": 132, "longest_run": "Our DFT code, HSE06 relaxation (51 atoms, 9 k-points, spin-polarised, 6 steps): 70 min on 16 vCPUs (AMD EPYC)"}, {"method": "HSEsol", "program": "our DFT code", "values": {"formation energy": -0.123}, "magnetic_order": "ferrimagnetic, undecided", "vCPU_hours": 178, "longest_run": "Our DFT code, HSEsol relaxation (51 atoms, 9 k-points, spin-polarised, 6 steps): 4.6 h on 16 vCPUs (Intel Xeon)"}, {"method": "r²SCAN0", "program": "our DFT code", "values": {"formation energy": -0.091}, "magnetic_order": "ferrimagnetic, undecided", "vCPU_hours": 180, "longest_run": "Our DFT code, r²SCAN0 relaxation (51 atoms, 9 k-points, spin-polarised, 8 steps): 3.1 h on 16 vCPUs (AMD EPYC)"}, {"method": "r²SCANh", "program": "our DFT code", "values": {"formation energy": -0.144}, "magnetic_order": "ferrimagnetic, undecided", "vCPU_hours": 105, "longest_run": "Our DFT code, r²SCANh relaxation (51 atoms, 9 k-points, spin-polarised, 5 steps): 2.0 h on 16 vCPUs (Intel Xeon)"}]}, "without_a_value": [{"methods": ["HSE06+D3 in our DFT code", "PBE0 in our DFT code", "OFR2 in VASP"], "why": "It gave no result. The electrons did not reach self-consistency."}, {"methods": ["optB86b-vdW in VASP"], "why": "It ran, and gave no value of this that we count. Its report says: Elemental Fe couldn't be calculated in optB86b-vdW, so there is no formation energy."}, {"methods": ["PBE+U in our DFT code"], "why": "Our set-up doesn't run it: PBE+U's Hubbard U and elements' energies were fitted to oxides, and don't hold in an alloy."}, {"methods": ["SCAN in VASP"], "why": "Our set-up doesn't run it."}]}